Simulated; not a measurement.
{"formula": "C15H16O5", "space_group": "P-1", "property": "relaxed structure and formation energy", "method": {"name": "r²SCAN+rVV10", "program": "dft", "known_error": "On molecular and organic crystals with hydrogen in our tests, none with a Hubbard U, it put 14 formation energies 0.1 eV per atom below their measured enthalpies, and made volumes 5% too small, on average. Its competing phases and elements may have used any of our builds. Put on one zero, their energies agreed within 0.13 meV per atom in nine of ten, but about one magnetic run in fifty ended in another state."}, "notes": ["The hull is built from a list of measured and predicted phases of these elements, in the same method. Most of those were relaxed by a learned potential and then loosely by DFT, which in a few left the potential's cell as it was.", "The formation energy leaves out zero-point energy, which matters with so much hydrogen.", "The cohesive energy is relative to free atoms, and not to free molecules.", "An organic compound can lie far above the hull and still keep, since its bonds change only over high barriers.", "The groups are judged by their atoms' distances, and leave out bonds to metals.", "A label such as C1 counts that element's sites, in the structure's order.", "The formation energy is relative to graphite, H₂ molecules and O₂ molecules.", "Our list of phases has no other structure of this formula, so none was compared.", "In a crystal of molecules, the gap in r²SCAN+rVV10 was typically 35 to 45% narrower than by G₀W₀ in our tests."], "values": {"formation_energy_eV_per_atom": -0.325, "energy_above_hull_meV_per_atom": 173, "cohesive_energy_eV_per_atom": 4.97, "band_gap_eV": 3.47, "gap_is_direct": true, "least_direct_gap_eV": 3.47, "density_g_per_cm3": 1.48, "volume_Å3_per_atom": 8.6, "magnetic_order": "none", "covalent_groups_of_non_metals_per_formula_unit": {"C15H16O5": 1}, "dimensions_of_bonding": 0, "is_polar": false, "nearest_neighbours_Å": {"C–H": 1.08, "C–O": 1.2, "C–C": 1.38}, "neighbours": {"C1": "4 C at 1.51 to 1.54 Å", "C2, C4 and C12": "3 C at 1.38 to 1.50 Å", "C3, C9 and C13": "3 H at 1.09 Å and 1 C at 1.49 to 1.54 Å", "C5": "2 H at 1.09 Å (109° apart) and 2 C at 1.53 Å (C–C–C 104°)", "C6": "2 O at 1.44 Å and 2 C at 1.50 and 1.53 Å", "C7 and C11": "1 H at 1.08 to 1.09 Å and 2 C at 1.38 to 1.40 Å (C–C–C 117 to 119°)", "C8": "1 O at 1.35 Å and 2 C at 1.40 and 1.42 Å", "C10 and C14": "2 O (1 at 1.20 and 1 at 1.36 to 1.39 Å) and 1 C at 1.46 to 1.51 Å", "C15": "3 H at 1.09 Å and 1 O at 1.43 Å", "H1, H2, H3, H4, H5, H6, H7, H8, H9, H10, H11, H12, H13, H14, H15 and H16": "1 C at 1.08 to 1.09 Å", "O1, O3 and O4": "2 C at 1.35 to 1.44 Å (111 to 118° apart)", "O2 and O5": "1 C at 1.20 Å"}, "lowest_mixture_of_other_formulas": [{"formula": "H2O", "space_group": "R-3", "share_of_atoms": 0.417, "formation_energy_eV_per_atom": -1.067, "structure_is_from": "the Materials Project"}, {"formula": "C", "share_of_atoms": 0.375}, {"formula": "CH4", "space_group": "I-43m", "share_of_atoms": 0.208, "formation_energy_eV_per_atom": -0.258, "structure_is_from": "the Materials Project"}], "energy_above_that_mixture_meV_per_atom": 173}, "structure": {"cell": {"a": 5.223, "b": 9.793, "c": 12.262, "alpha": 85.8, "beta": 81.92, "gamma": 87.73}, "sites": [["C", "2i", 0.0001, 0.2642, 0.4301], ["C", "2i", -0.0009, 0.7792, 0.0376], ["C", "2i", 0.0324, 0.2211, 0.0816], ["C", "2i", 0.0398, 0.7722, 0.2611], ["C", "2i", 0.1005, 0.1907, 0.5308], ["C", "2i", 0.1132, 0.7836, 0.3738], ["C", "2i", 0.1366, 0.3126, 0.7711], ["C", "2i", 0.1528, 0.3089, 0.8842], ["C", "2i", 0.1743, 0.8252, 0.6242], ["C", "2i", 0.1712, 0.6237, 0.5169], ["C", "2i", 0.1725, 0.8629, 0.074], ["C", "2i", 0.1916, 0.8581, 0.1865], ["C", "2i", 0.2085, 0.325, 0.3431], ["C", "2i", 0.3577, 0.9315, 0.2468], ["C", "2i", 0.47, 0.4797, 0.8529], ["H", "2i", -0.0003, 0.3244, 0.1101], ["H", "2i", 0.0588, 0.9089, 0.6619], ["H", "2i", 0.1027, 0.8478, 0.8683], ["H", "2i", 0.1435, 0.082, 0.5235], ["H", "2i", 0.1171, 0.3924, 0.2839], ["H", "2i", 0.2297, 0.1898, 0.0952], ["H", "2i", 0.2503, 0.3806, 0.7115], ["H", "2i", 0.2578, 0.7651, 0.6894], ["H", "2i", 0.2746, 0.2393, 0.5473], ["H", "2i", 0.2906, 0.9303, 0.0148], ["H", "2i", 0.3164, 0.2432, 0.2991], ["H", "2i", 0.3322, 0.8686, 0.5658], ["H", "2i", 0.3408, 0.3853, 0.3799], ["H", "2i", 0.3519, 0.5506, 0.8062], ["H", "2i", 0.3971, 0.578, 0.2047], ["H", "2i", 0.4234, 0.4636, 0.0961], ["O", "2i", 0.2429, 0.6583, 0.4073], ["O", "2i", 0.2451, 0.518, 0.5595], ["O", "2i", 0.3028, 0.8887, 0.3578], ["O", "2i", 0.3104, 0.3892, 0.9275], ["O", "2i", 0.4841, 0.9826, 0.784]], "relaxed_in": "r²SCAN+rVV10", "before_relaxation": {"source": "a measured one from the Crystallography Open Database", "space_group": "P-1", "cell": {"a": 5.326, "b": 10.211, "c": 12.418, "alpha": 85.02, "beta": 82.23, "gamma": 89.64}, "sites": [["C", "2i", 0.0018, 0.2644, 0.4334], ["C", "2i", 0.0029, 0.7783, 0.0392], ["C", "2i", 0.0288, 0.2208, 0.0801], ["C", "2i", 0.0454, 0.7681, 0.2595], ["C", "2i", 0.0964, 0.1969, 0.5358], ["C", "2i", 0.1145, 0.7804, 0.3721], ["C", "2i", 0.1282, 0.3155, 0.7728], ["C", "2i", 0.1467, 0.3094, 0.8835], ["C", "2i", 0.168, 0.8279, 0.619], ["C", "2i", 0.1694, 0.6308, 0.5177], ["C", "2i", 0.1738, 0.8608, 0.0752], ["C", "2i", 0.193, 0.8543, 0.1857], ["C", "2i", 0.2041, 0.3252, 0.3481], ["C", "2i", 0.3547, 0.9283, 0.2461], ["C", "2i", 0.4651, 0.4768, 0.8537], ["H", "2i", 0.0058, 0.3081, 0.1032], ["H", "2i", 0.0655, 0.8981, 0.6491], ["H", "2i", 0.0963, 0.8362, 0.8765], ["H", "2i", 0.1261, 0.1041, 0.5301], ["H", "2i", 0.1278, 0.3793, 0.2935], ["H", "2i", 0.1974, 0.1912, 0.0924], ["H", "2i", 0.224, 0.3738, 0.7224], ["H", "2i", 0.245, 0.7786, 0.676], ["H", "2i", 0.2517, 0.2394, 0.5485], ["H", "2i", 0.2747, 0.9193, 0.0251], ["H", "2i", 0.2991, 0.2557, 0.3132], ["H", "2i", 0.3014, 0.8641, 0.5631], ["H", "2i", 0.3203, 0.3778, 0.3809], ["H", "2i", 0.362, 0.5346, 0.8142], ["H", "2i", 0.4241, 0.5712, 0.1954], ["H", "2i", 0.4355, 0.4732, 0.1044], ["O", "2i", 0.2401, 0.6627, 0.4078], ["O", "2i", 0.2457, 0.5318, 0.5616], ["O", "2i", 0.2995, 0.8844, 0.3564], ["O", "2i", 0.3041, 0.3868, 0.9274], ["O", "2i", 0.4919, 0.9862, 0.7834]]}}, "measured": ["Measured at 200 K: a = 5.326 Å, b = 10.211 Å, c = 12.418 Å, α = 85.02°, β = 82.23° and γ = 89.64° (Seephonkai et al., Journal of natural products, 2013; COD 1512156). The relaxed volume is 7.1% smaller. In the measured cell, the relaxed fractional coordinates put every atom but H within 0.15 Å of its measured place, and every H within 0.26 Å. A measured place of H is often rough, above all where it was found with X-rays, which hardly see H and put it too near the atom that it is bonded to."], "notes_on_the_results": {"notes": ["DFT reaches this structure both by itself and after a learned potential has taken the relaxation's first steps. No distortion of lower symmetry was looked for, except any that an order of spins or orbitals brings, so the crystal may be unstable against one.", "Its volume ends 7% smaller than in the measured structure from which it began. The calculation leaves out thermal and zero-point expansion.", "The strongest bonds, judged by their lengths, form separate C₁₅H₁₆O₅ groups, and the shortest contact between those is H–O at 2.22 Å. Between atoms other than H it is O–O at 2.87 Å.", "No moments survive from a start with parallel spins.", "The band gap is direct, at the zone-boundary point k = (0.5, 0, 0). The valence bands are as high at the zone-boundary point k = (0.5, 0.5, 0), to within 0.01 eV. Here k is in the reciprocal axes of the conventional cell."]}, "run_times": {"relaxation_and_ground_state": ["The learned potential PET-MAD, first guess at the structure, which DFT may not use (72 atoms): 50 s on 4 vCPUs (Intel Xeon).", "r²SCAN+rVV10 single point, 2 runs (72 atoms, 16 k-points, spin-polarised): 8 s each on 16 vCPUs (AMD EPYC).", "r²SCAN+rVV10 relaxation, 4 runs (72 atoms): from 13 s (72 k-points, 2 steps) to 61 s (16 k-points, 14 steps) on 16 vCPUs, summing to 2.0 min.", "r²SCAN+rVV10 single point with band energies, 2 runs (72 atoms, 16 k-points): 30 s (bands at 46 k-points) and 41 s (bands at 80 k-points) on 16 vCPUs (Intel Xeon).", "Together these used 58 vCPU-minutes."]}}